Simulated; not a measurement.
{"formula": "Y3AgGa3", "space_group": "C2/m", "property": "orbital make-up of the electronic states", "method": {"name": "r²SCAN, with Löwdin's projections of the states", "program": "our DFT code", "known_error": "In our tests on 61 crystals, our DFT code and VASP agreed within 0.05 eV on a centre and 1 point on a share nine times in ten, but another choice of orbitals often changes a share by 10 to 60% of itself, and typically moves a centre by 0.1 eV, or by 0.3 for an early metal's d and 0.7 for a metal's p."}, "notes": ["Our DFT code projects the states on free atoms' orbitals, made orthogonal by Löwdin's method, and our own script averages over energy, so counts and shares are approximate.", "A shell's centre is the mean energy of the middle 80% of its filled states, over all its element's atoms, and its marks are the means around their 10% and 90% points. Its count includes its share of the bonds, so a formally empty shell has one too.", "Energies are from the Fermi level, and states are counted down to −12 eV, or −17 for Y 4d, Ga 4s and Ga 4p. A shell may have gaps between its marks, so its centre is a mean and needn't be a level. Weight in a distant band can pull a mark far out, and the centre too.", "Densities of states are of both spins, and are converged to about 5%, except beside narrow peaks and in dips. Those at the Fermi level are averaged over about 0.1 eV, so beside a steep edge they take in its tail.", "The rest of the states lies in shells that aren't named, such as most elements' outer s, or in no orbital, as between the atoms. Most metals' empty p shells aren't projected on, so their neighbours' counts and shares take in part of that weight.", "The d shell of Y is wide enough to take in part of the neighbours' states, so its weight in the filled states and at the Fermi level can be too high."], "caution": "The crystal's structure or ground state is in some doubt; see the notes after the results.", "values": {"filled_shells": {"Y 4d": {"electrons_per_atom": 1.9, "centre_eV": -1.82, "lower_mark_eV": -6.0, "upper_mark_eV": -0.3}, "Ag 4d": {"electrons_per_atom": 9.7, "centre_eV": -5.32, "lower_mark_eV": -6.0, "upper_mark_eV": -4.5}, "Ga 4s": {"electrons_per_atom": 1.1, "centre_eV": -6.37, "lower_mark_eV": -8.2, "upper_mark_eV": -2.9}, "Ga 4p": {"electrons_per_atom": 2.5, "centre_eV": -1.98, "lower_mark_eV": -5.6, "upper_mark_eV": -0.5}}, "states_at_the_fermi_level_per_eV_per_atom": 0.49, "mean_states_per_eV_per_atom_in_ranges_from_the_fermi_level": {"−1.5 to 0 eV": 0.73, "−0.3 to 0 eV": 0.47, "0 to 0.3 eV": 0.69, "0 to 1.5 eV": 0.55}, "shares_at_the_fermi_level_percent": {"Y 4d": 65, "Ga 4p": 26, "Ag 4d": 2, "Ga 4s": 1, "the rest": 6}, "states_at_the_fermi_level_per_eV_per_atom_of_its_element": {"Y 4d": 0.75, "Ag 4d": 0.071, "Ga 4s": 0.016, "Ga 4p": 0.3}}, "structure": {"cell": {"a": 10.759, "b": 4.403, "c": 14.273, "beta": 110.16}, "sites": [["Y", "4i", 0.0372, 0, 0.3811], ["Y", "4i", 0.1038, 0, 0.9243], ["Y", "4i", 0.2376, 0, 0.2242], ["Ag", "4i", 0.2541, 0, 0.6065], ["Ga", "4i", 0.3758, 0, 0.4538], ["Ga", "4i", 0.3912, 0, 0.9249], ["Ga", "4i", 0.4741, 0, 0.7726]], "relaxed_in": "r²SCAN", "starting_structure": "a calculated one from the Alexandria database"}, "ground_state": {"method": "r²SCAN", "program": "our DFT code", "energy_above_hull_meV_per_atom": 19, "magnetic_order": "none", "kind_of_order_is_decided_in_this_method": false}, "notes_on_the_results": {"notes": ["Within 1.5 eV of the Fermi level the density of states, per eV and atom and averaged over about 0.1 eV, is highest (1.09) at −0.60 eV. It stays above half of that from −1.58 to −0.33 eV, which reaches beyond those 1.5 eV. Within 1.5 eV of the Fermi level it is lowest (0.42) at +1.10 eV.", "The remaining notes are on the crystal's structure and ground state.", "The magnetic order is undecided, since the lowest states are too close to rank with confidence."]}, "run_times": {"this_property": ["Our DFT code, r²SCAN single point with density of states (14 atoms, 9×9×9 k-mesh, 16×16×16 k-mesh for the density of states): 3.5 min on 16 vCPUs (AMD EPYC)."]}}